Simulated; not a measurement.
{"formula": "RbNa2TiF6", "space_group": "Pnnm", "property": "Bader charges", "method": {"name": "r²SCAN+U (U = 1.4 eV on Ti), with Bader's analysis of the density", "program": "our DFT code", "known_error": "In our tests on over 100 crystals, our DFT code's and VASP's mean charges of an element differed by 0.01 e in the median, and by about 0.3 e at most, in perchlorates, where our DFT code's match a calculation with all the electrons."}, "notes": ["A Bader charge is not an oxidation state: in a salt it's usually smaller, and in an alloy it also counts how the atoms share the space.", "Our own script averages the atoms' charges, and gives any maximum of the density on a bond between two like atoms of a non-metal or metalloid to those atoms.", "The remaining notes are on the crystal's structure and ground state.", "In our tests on five chlorides and bromides, the gap in r²SCAN with a U was up to 1.5 eV too narrow. We have tested no fluoride, whose gap may be several eV too narrow.", "r²SCAN+U can choose the wrong magnetic order, or give one to a crystal that really has none.", "A U can give moments to a compound with one d electron that really has none, as it does the metal SrVO₃, and VO₂, whose ions really pair."], "caution": "The crystal's structure or ground state is in some doubt; see the notes after the results.", "values": {"mean_charges_e": {"Rb": 0.91, "Na": 0.91, "Ti": 2.2, "F": -0.82}, "mean_basin_volumes_Å3": {"Rb": 26.0, "Na": 8.7, "Ti": 8.0, "F": 16.3}}, "structure": {"cell": {"a": 5.823, "b": 6.282, "c": 8.311}, "sites": [["Rb", "2a", 0, 0, 0], ["Na", "4f", 0, 0.5, 0.2106], ["Ti", "2b", 0, 0, 0.5], ["F", "4g", 0.1944, 0.3645, 0], ["F", "8h", 0.1289, 0.1979, 0.3362]], "relaxed_in": "r²SCAN+U (U = 1.4 eV on Ti)", "starting_structure": "a calculated one from the Alexandria database"}, "ground_state": {"method": "r²SCAN+U", "program": "our DFT code", "energy_above_hull_meV_per_atom": 56, "magnetic_order": "ferromagnetic", "kind_of_order_is_decided_in_this_method": false}, "notes_on_the_results": {"notes": ["The remaining notes are on the crystal's structure and ground state.", "The crystal's relaxation began in space group P2_1/c with 20 atoms in the primitive cell, and ended within 0.03 Å of the higher symmetry of space group Pnnm.", "The magnetic order is undecided, since the lowest states are too close to rank with confidence."]}, "run_times": {"this_property": ["Our DFT code, r²SCAN+U single point with Bader charges (20 atoms, 140 k-points, spin-polarised): 62 s on 16 vCPUs (Intel Xeon)."]}}